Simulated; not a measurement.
{"formula": "Y6PdS4", "space_group": "Cmcm", "property": "relaxed structure and formation energy", "method": {"name": "r²SCAN", "program": "dft", "known_error": "On compounds other than oxides and halides in our tests, it missed measured formation enthalpies by 0.06 eV per atom and volumes by 1.6% on average. Its competing phases and elements may have used any of our builds. Put on one zero, their energies agreed within 0.13 meV per atom in nine of ten, but about one magnetic run in fifty ended in another state."}, "notes": ["A learned potential took the relaxation's first steps, and DFT finished it. No distortion of lower symmetry was looked for, except any that an order of spins or orbitals brings, so the crystal may be unstable against one.", "The hull is built from a list of measured and predicted phases of these elements, in the same method. Most of those were relaxed by a learned potential and then loosely by DFT, which in a few left the potential's cell as it was.", "In our tests the cohesive energies of 22 transition metals missed by 0.4 eV per atom on average, and a compound carries its elements' errors in proportion.", "The states at the Fermi level are averaged over about 0.1 eV.", "A label such as Y1 counts that element's sites, in the structure's order.", "Our list of phases has no other structure of this formula, so none was compared."], "caution": "Some of these results are doubtful; see the notes after them.", "values": {"formation_energy_eV_per_atom": -1.841, "energy_above_hull_meV_per_atom": 0, "cohesive_energy_eV_per_atom": 5.54, "band_gap_eV": 0.0, "states_at_fermi_level_per_eV_per_atom": 0.47, "unenhanced_sommerfeld_coefficient_mJ_per_K2_per_mol_of_atoms": 1.1, "density_g_per_cm3": 5.07, "volume_Å3_per_atom": 22.85, "magnetic_order": "ferromagnetic", "kind_of_order_is_decided_in_this_method": false, "net_moment_μB_per_formula_unit": 0.55, "dimensions_of_bonding": 3, "is_polar": false, "nearest_neighbours_Å": {"Y–S": 2.74, "Y–Pd": 2.85}, "neighbours": {"Y1": "6 S (2 at 2.74 and 4 at 2.75 Å) [YS₆ octahedron]", "Y2": "2 S at 2.78 Å and 2 Pd at 2.85 Å", "Y3": "5 S (2 at 2.74, 2 at 2.76 and 1 at 2.77 Å) and 1 Pd at 3.60 Å [YS₅ square pyramid]", "Y4": "3 S (1 at 2.76 and 2 at 2.79 Å), 2 Pd at 2.95 Å and 1 Y at 3.46 Å", "Pd": "8 Y (2 at 2.85, 4 at 2.95 and 2 at 3.60 Å)", "S1 and S2": "6 Y at 2.74 to 2.79 Å"}, "shortest_distances_of_other_pairs_Å": {"Pd–Pd": 3.86}, "lowest_mixture_of_other_formulas": [{"formula": "Y7PdS5", "space_group": "Cmcm", "share_of_atoms": 0.788, "formation_energy_eV_per_atom": -1.905, "structure_is_from": "Alexandria"}, {"formula": "Y4PdS2", "space_group": "Cmcm", "share_of_atoms": 0.212, "formation_energy_eV_per_atom": -1.572, "structure_is_by_analogy": true}], "energy_above_that_mixture_meV_per_atom": -6}, "structure": {"cell": {"a": 3.861, "b": 12.893, "c": 20.197}, "sites": [["Y", "4a", 0, 0, 0], ["Y", "4c", 0, 0.1727, 0.25], ["Y", "8f", 0, 0.2733, 0.5859], ["Y", "8f", 0, 0.4454, 0.1644], ["Pd", "4c", 0, 0.8357, 0.25], ["S", "8f", 0, 0.0874, 0.1235], ["S", "8f", 0, 0.3608, 0.0391]], "relaxed_in": "r²SCAN", "before_relaxation": {"source": "a guess, made by putting other elements into another crystal's structure, and relaxing or resizing it with learned potentials", "space_group": "Cmcm", "cell": {"a": 3.871, "b": 12.887, "c": 20.216}, "sites": [["Y", "4a", 0, 0, 0], ["Y", "4c", 0, 0.1683, 0.25], ["Y", "8f", 0, 0.2728, 0.5886], ["Y", "8f", 0, 0.447, 0.1645], ["Pd", "4c", 0, 0.8361, 0.25], ["S", "8f", 0, 0.0872, 0.1229], ["S", "8f", 0, 0.3602, 0.0388]]}}, "notes_on_the_results": {"notes": ["Through its 2 to 6 S, each Y shares edges with 0 to 12 Y, and corners with 6 to 10 Y (Y–S–Y 86 to 179°). That count leaves out Pd.", "The formation energy is relative to hcp Y (ferromagnetic in r²SCAN, unlike the real metal; the moments lower that metal by about 40 meV per Y atom), fcc Pd (ferromagnetic in r²SCAN, unlike the real metal; the moments lower that metal by about 10 meV per Pd atom) and orthorhombic S₈.", "The relaxed crystal is itself among the listed phases, one built by analogy with a form of Er₆PdS₄.", "The magnetic order is undecided, since a rougher run with opposed spins, which are slight within the atomic spheres, ended near or below parallel spins and wasn't followed up. DFT often gives a metal weak moments that the real one lacks, so this one's may not be real."]}, "run_times": {"relaxation_and_ground_state": ["The learned potential PET-MAD, first guess at the structure, which DFT may not use (22 atoms): 12 s on 4 vCPUs (AMD EPYC).", "r²SCAN single point (22 atoms, 24 k-points, spin-polarised): 44 s on 4 vCPUs (AMD EPYC).", "r²SCAN single point, 11 runs: from 12 s (22 atoms, 96 k-points, light settings) to 85 s (22 atoms, 216 k-points, spin-polarised) on 16 vCPUs (AMD EPYC), summing to 7.7 min.", "r²SCAN relaxation (22 atoms, 80 k-points, spin-polarised, 8 steps): 2.2 min on 16 vCPUs (AMD EPYC).", "r²SCAN single point with band energies (22 atoms, 216 k-points, bands at 112 k-points, spin-polarised): 2.3 min on 16 vCPUs (AMD EPYC).", "Together these used 3.3 vCPU-hours."]}}